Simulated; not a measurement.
{"formula": "MgMnVF6", "space_group": "P4_2nm", "property": "lattice thermal conductivity", "of": {"temperature_K": 300}, "method": {"name": "the phonons' Boltzmann equation with three-phonon, four-phonon and isotope scattering but none by spins, and wave-like tunnelling between branches, on forces from r²SCAN+U", "program": "The DFT code, phono3py 4.13 and FourPhonon 1.3, with our own scripts for the force constants", "known_error": "In our test of r²SCAN near 300 K on 44 crystals that are bonded in three dimensions, it lay typically 13% above single crystals' measured values and 50% above polycrystals', and one in ten was off by a factor of 2. None of those was a metal or a magnet, or held hydrogen."}, "notes": ["The crystal is taken as perfectly ordered, and any mixing of its elements on one kind of site, as in a solid solution, would usually lower the conductivity, and greatly if their masses differ widely.", "The conductivity is a mean over directions, for the perfect lattice as it is at 0 K, whether or not that survives to this temperature.", "The force constants were fitted to the forces in 78 randomly displaced supercells, with Born charges found by perturbation theory with PBEsol+U, on the crystal as relaxed in that, with a U of 3.9 eV on Mn and 2.4 eV on V.", "The forces are those of the ferrimagnetic state that was calculated, at 0 K. Heat that the spins carry is left out, and so is their scattering of phonons. That scattering would lower the lattice's part, above all where the spins are disordered. In our test at 300 K, MnF₂, MnO and MnTe, and NiO and Fe₂O₃ with a U, came out at 0.7 to 1.4 times their measured conductivities, but Cr₂O₃ at 3.4 times.", "The strongest bonds set the cubic forces' share, which says little of a loosely held atom.", "The carriers' medians are weighted by the heat that each mode carries, and that of the free path needn't be the product of the other two. These medians follow whichever modes still carry the heat, so more scattering can raise them.", "Branches are counted from the lowest at each wavevector.", "The phonons' mesh has 405 wavevectors, and a listed mode's share of the heat is that of all its equivalent wavevectors together. The modes nearest Γ also stand for the longer waves that the mesh misses, so their shares, and those of the lowest frequencies, depend on the mesh.", "Tunnelling between branches is in the conductivity, and is left out of the shares of the heat and of the medians.", "An element's sites are numbered in the order in which the structure lists them.", "The heat capacity and the diffusivity too are the vibrations' alone.", "Wavevectors q are in the reciprocal axes of the conventional cell.", "The remaining notes are on the crystal's structure and ground state.", "In our tests on five chlorides and bromides, the gap in r²SCAN with a U was up to 1.5 eV too narrow. We have tested no fluoride, whose gap may be several eV too narrow.", "r²SCAN+U can choose the wrong magnetic order, or give one to a crystal that really has none."], "values": {"conductivity_W_per_m_K": 7.9, "conductivity_by_axis_W_per_m_K": {"a": 7.3, "b": 7.3, "c": 8.9}, "isotopically_pure_conductivity_W_per_m_K": 7.9, "conductivity_in_100_nm_grains_W_per_m_K": 5.9, "conductivity_by_axis_within_one_100_nm_grain_W_per_m_K": {"a": 5.7, "b": 5.7, "c": 6.5}, "frequency_below_which_heat_is_carried_in_100_nm_grains_cm-1": {"50%": 92, "90%": 211}, "percent_of_heat_by_the_lowest_three_branches_in_100_nm_grains": 50, "lattice_thermal_diffusivity_mm2_per_s": 2.7, "isochoric_heat_capacity_MJ_per_m3_K": 2.87, "heat_carriers": {"median_free_path_nm": 22, "median_speed_km_per_s": 3.0, "median_lifetime_ps": 6.6, "percent_of_heat_capacity_that_carries_half_the_heat": 1.6}, "frequency_below_which_heat_is_carried_cm-1": {"50%": 81, "90%": 191}, "percent_of_heat_by_frequency_cm-1": {"0 to 25": 6, "25 to 50": 24, "50 to 75": 17, "75 to 100": 18, "100 to 125": 11, "125 to 150": 7, "150 to 175": 4, "175 to 200": 4, "200 to 225": 3, "225 to 250": 2, "over 250": 4}, "percent_of_heat_by_branch": {"1": 27, "2": 18, "3": 14, "4": 6, "5": 4, "6": 3, "7 to 54": 28}, "modes_that_carry_the_most_heat": [{"branch": 3, "at": "q = (1/9, 0, 1/5)", "equivalent_wavevectors": 8, "frequency_cm-1": 65, "speed_km_per_s": 6.1, "lifetime_ps": 12, "percent_of_heat": 3.6}, {"branch": 1, "at": "q = (1/9, 0, 1/5)", "equivalent_wavevectors": 8, "frequency_cm-1": 32, "speed_km_per_s": 3.0, "lifetime_ps": 43, "percent_of_heat": 3.1}, {"branch": 3, "at": "q = (0, 0, 1/5)", "equivalent_wavevectors": 2, "frequency_cm-1": 48, "speed_km_per_s": 6.9, "lifetime_ps": 31, "percent_of_heat": 3.1}, {"branch": 3, "at": "q = (1/9, 0, 0)", "equivalent_wavevectors": 4, "frequency_cm-1": 44, "speed_km_per_s": 5.5, "lifetime_ps": 20, "percent_of_heat": 2.9}, {"branch": 1, "at": "q = (1/9, 0, 0)", "equivalent_wavevectors": 4, "frequency_cm-1": 23, "speed_km_per_s": 3.0, "lifetime_ps": 54, "percent_of_heat": 2.5}, {"branch": 1, "at": "q = (2/9, 1/9, 0)", "equivalent_wavevectors": 8, "frequency_cm-1": 49, "speed_km_per_s": 5.3, "lifetime_ps": 12, "percent_of_heat": 2.1}, {"branch": 1, "at": "q = (2/9, 1/9, 1/5)", "equivalent_wavevectors": 16, "frequency_cm-1": 49, "speed_km_per_s": 3.5, "lifetime_ps": 13, "percent_of_heat": 2.0}, {"branch": 2, "at": "q = (1/9, 0, 1/5)", "equivalent_wavevectors": 8, "frequency_cm-1": 42, "speed_km_per_s": 4.2, "lifetime_ps": 14, "percent_of_heat": 1.9}], "heat_capacity_weighted_anharmonic_linewidth_percent_of_frequency": 1.8, "cubic_forces_at_classical_thermal_displacements_percent_of_harmonic": 21, "four_phonon_percent_of_heat_carrying_phonons_scattering": 10, "tunnelling_percent_of_conductivity": 8}, "structure": {"cell": {"a": 4.783, "c": 9.566}, "sites": [["Mg", "2a", 0, 0, 0], ["Mn", "2a", 0, 0, 0.3334], ["V", "2a", 0, 0, 0.6658], ["F", "4c", 0.1897, 0.1897, 0.8395], ["F", "4c", 0.1932, 0.1932, 0.1576], ["F", "4c", 0.2057, 0.2057, 0.5018]], "relaxed_in": "r²SCAN+U (U = 1.7 eV on Mn and 1 eV on V)", "starting_structure": "a calculated one from the Alexandria database"}, "ground_state": {"method": "r²SCAN+U", "program": "dft", "energy_above_hull_meV_per_atom": 5, "magnetic_order": "ferrimagnetic"}, "notes_on_the_results": {"notes": ["The conductivity would be 11% higher without four-phonon scattering, and 1% lower in the relaxation-time approximation.", "Our own correction for the longest sound waves, which phono3py's mesh samples poorly, gives 10% of the conductivity.", "The grains' walls are taken to scatter every phonon. The conductivity in grains includes 0.61 W/(m K) of tunnelling, which was calculated again with the walls' scattering added to the modes' widths. The values by axis within one grain include tunnelling.", "Tunnelling isn't calculated again for the mean values without four-phonon scattering and with one isotope of each element, but is held at 0.60 W/(m K).", "By the fitted force constants, the lowest optical mode at Γ is 60 cm⁻¹, moving the atoms mostly perpendicular to c, with 100% of its kinetic energy on F (35% on F3 and 33% on F1); and the lowest mode of the waves that double the cell, at Z, is 51 cm⁻¹, moving the atoms mostly perpendicular to c, with 44% of its kinetic energy on F (16% on F2 and 15% on F1), 27% on Mn and 19% on V. A mode can be low because its atoms are heavy, so these shares needn't show which atom is held most loosely.", "A separate calculation of its harmonic spectrum, by frozen waves, found no imaginary mode at its own wavevectors."]}, "run_times": {"this_property": ["Drawing of randomly displaced supercells: 2 s on 4 vCPUs (AMD EPYC).", "r²SCAN+U single point, 82 runs (spin-polarised): from 12 s (90 atoms, 2 k-points) to 68 s (90 atoms, 8 k-points) on 16 vCPUs (AMD EPYC), summing to 35 min.", "PBEsol+U single point, 2 runs (18 atoms, spin-polarised): 15 s (75 k-points) and 26 s (192 k-points) on 4 vCPUs (AMD EPYC).", "PBEsol+U relaxation (18 atoms, 75 k-points, spin-polarised, 5 steps): 12 s on 16 vCPUs (AMD EPYC).", "PBEsol+U single point with band energies (18 atoms, 192 k-points, bands at 46 k-points, spin-polarised): 18 s on 16 vCPUs (AMD EPYC).", "PBEsol+U single point with band energies (18 atoms, 192 k-points, bands at 3 k-points, spin-polarised): 25 s on 4 vCPUs (AMD EPYC).", "PBEsol+U DFPT permittivity and Born charges with their ground state (18 atoms, 64 k-points, further k-points of its own for the field's response, spin-polarised): 25 s on 16 vCPUs (AMD EPYC).", "phono3py and FourPhonon, phonon Boltzmann transport with three-phonon scattering and randomly sampled four-phonon processes, after a fit of force constants to given forces (18 atoms, 405 three-phonon q-points): 2.8 min on 16 vCPUs (Intel Xeon).", "Together these used 10 vCPU-hours."]}}